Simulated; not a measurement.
{"formula": "Ti2NbAl", "space_group": "Cmcm", "property": "optical response and colour of a metal", "method": {"name": "r²SCAN", "program": "dft", "known_error": "In our tests on 21 metals, its reflectance near 633 nm missed the measured one by 4 percentage points in the median, but by 19 to 28 in copper, TiN and AuAl₂, and in an earlier test by 38 in VN."}, "notes": ["The spectrum is that of independent particles, without local fields or spin–orbit coupling. The free electrons' damping isn't calculated, but taken as 0.1 eV. The transitions between bands are smeared by 0.1 eV, and their lifetimes, which would smooth peaks and dips, are left out.", "A reflectance is a flat surface's at normal incidence, and the colour is that of its mirror reflection in daylight. They and ε are means over polarisations. The film is free-standing and has that mean ε, and the sunlight is AM1.5G. The sphere is far smaller than the wavelength, and a value for a range is a mean over photon energy.", "The lowest plasmon is taken as the first energy at which ε₁ rises through zero with an ε₂ under 2, or under 5 if that zero is sharp. The strongest peak of energy loss can lie far higher. Over 8 eV ε₁ often grazes zero, so the plasmon can be many eV wide, and another zero could have counted. Its energy hasn't been tested against measurement."], "structure": {"cell": {"a": 6.051, "b": 9.497, "c": 4.663}, "sites": [["Ti", "8g", 0.2356, 0.0971, 0.25], ["Nb", "4c", 0, 0.3614, 0.25], ["Al", "4c", 0, 0.8361, 0.25]], "relaxed_in": "r²SCAN", "starting_structure": "a calculated one from the Materials Project"}, "values": {"unscreened_plasma_energy_of_free_electrons_eV": 2.85, "least_unscreened_plasma_energy_over_polarisations_eV": 2.53, "polarisation_of_plasmon_and_onset": "along c", "lowest_plasmon_eV": 17.43, "interband_onset_eV": null, "reflectance_percent": {"450 nm": 54, "550 nm": 55, "633 nm": 55, "650 nm": 55}, "permittivity_at_633_nm": {"ε1": 2.5, "ε2": 24}, "interband_ε2": {"0.5 eV": 100, "0.75 eV": 67, "1 eV": 38, "1.25 eV": 28, "1.5 eV": 27, "2 eV": 24, "3 eV": 20, "5 eV": 7.3}, "colour_CIELAB": {"L*": 79, "a*": 0, "b*": 1, "C*": 1}, "sunlight_absorbed_by_an_opaque_piece_percent": 41, "daylight_through_a_10_nm_film_percent": 19, "width_of_hyperbolic_range_eV": 0.0, "absorption_of_a_small_sphere_in_water_um2_per_um3": {"400 to 700 nm": 12, "700 to 1350 nm": 4.9}, "mean_interband_ε2_from_800_to_2500_nm": 47}, "ground_state": {"method": "r²SCAN", "program": "dft", "energy_above_hull_meV_per_atom": 0, "magnetic_order": "none"}, "notes_on_the_results": {"notes": ["The free electrons' plasma energy is 2.85 eV (2.5 along a, 3.0 along b and 3.0 along c). The plasmon is given for light polarised along c, where the crystal conducts best. That polarisation's ε₁ first rises through zero at 1.30 eV, but with an ε₂ of 25 that is too damped to count as a plasmon. The lowest zero that is sharp, or has little loss, is the plasmon at 17.43 eV.", "For light polarised along c, the ε₂ of the transitions between bands is already over 1 at 0.3 eV, the lowest energy that is looked at, so no onset is given. A clear window, in which it stays under 1 just above the plasmon, is looked for only where the plasmon lies under 5 eV.", "At 633 nm, depending on the polarisation, it reflects 54% along a, 56% along b and 56% along c, a contrast of 2 points.", "The absorption of a small sphere of it in water has no strong, clear peak between 0.5 and 5 eV, but rises to 73 μm² per μm³ by 5 eV. The sphere's plasmon needs ε₁ near −3.5 and a small ε₂.", "From 2.19 eV to 2.97 eV, ε₁ is negative for one polarisation and positive for another, and that is the widest of several such stretches. But to count as hyperbolic it has to be larger in size than ε₂ in both, and no such range is 0.05 eV wide. Within that stretch it comes nearest at 2.88 eV, where ε is −2.1 + 23i along a, 2.9 + 22i along b and −2.3 + 17i along c."]}, "run_times": {"this_property": ["r²SCAN single point with independent-particle optics (8 atoms, 504 k-points, 252-point k-mesh for the optics, 113 bands, k·p interpolation between the k-points): 85 s on 4 vCPUs (AMD EPYC)."]}}